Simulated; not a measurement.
{"title": "A matched pair for the selective deposition of Mo: MoCl₅, with SiMe₃(NMe₂) as the inhibitor, on Mo(110) and on AlN", "precursor": "MoCl₅ [molybdenum pentachloride]", "inhibitor": "SiMe₃(NMe₂) [(dimethylamino)trimethylsilane]", "co-reactant": "H₂ [hydrogen]", "series": ["Selective deposition: MoCl₅ [molybdenum pentachloride], after each inhibitor, on two surfaces. The first is bare Mo(110), and the second is AlN(0001), with NH₂ on three in four of the top Al atoms and NH₃ on the rest", "Selective deposition: MoCl₅ [molybdenum pentachloride], after SiMe₃(NMe₂) [(dimethylamino)trimethylsilane], on two surfaces. The first is bare Mo(110), and the second is each member in turn"], "method": "Plane-wave PAW DFT, on periodic slabs. Learned potentials quenched any glass and proposed the poses and paths, and r²SCAN+rVV10 refined the lowest, so it gives the structures, bond lengths and charges. The other functionals' energies are single points on those structures, with hybrids only where the slab has a gap. A lower pose or path may exist, and only a few sorts of first reaction were searched. On a layer those were up to three sorts at what is left of the surface, and one attack on the inhibitor.", "known_errors": "Such calculations failed our test of whether they predict a measured selectivity. A kinetic rule, which we fixed beforehand, turned their energies into a call of growth on one surface, on the other, or with no selectivity. It was right for 22 of 50 published cases (44%), where always saying “no selectivity” is right for 25. Of the 25 selective cases it got 6 and had 3 backwards, and it called 9 of the other 25 selective. Where all the functionals agreed it was right for 19 of 38. On 24 further cases it got 11, as does that same guess. This tests the slabs, the energies and that rule together, and says nothing of any one energy's accuracy. The simpler comparisons of rates that are given here weren't tested themselves, and neither they nor the methods' agreement should be read as a forecast of whether or where a film grows. Each surface is one small, ideal patch, which is taken to stay as it is. A rate is that of the most reactive site that was found, however scarce, so a face with few such sites can seem as reactive as one with many. Steps, grain boundaries, dirt, later reactions, the precursor's decomposition in the gas and the growth of nuclei are left out, so a ratio of first steps' rates isn't a film's selectivity. This method's transition states missed our check against measurements: r²SCAN+rVV10 put 18 of 19, mostly of small molecules on silicon and metals, lower against the gas than experiments do, and was off by 0.38 eV on average (76% of their mean size, or 3.7 decades in a rate at 250 °C), and rev-vdW-DF2 by 0.30 eV (59%). A second check judged r²SCAN+rVV10's mean errors by pass marks that we fixed beforehand. Its measurements are mostly of small molecules, and its desorptions mostly of weakly bound ones, near 200 K. The 55 free-energy barriers to desorption from metals were 22% off, mostly too high, which passes, but is no better than guessing one value for all (rev-vdW-DF2 was 30% off, mostly too low, and misses). Without Au and Ag r²SCAN+rVV10's error is 32%, which would miss. The 31 on bare oxides and graphite were 18% off, which passes (rev-vdW-DF2 was 29% off, and misses). The 20 prefactors of desorption were 1.5 decades off, mostly too high, which only just passes, but is no better than guessing one value for all. The 16 free-energy barriers to a first reaction on metals were 26% off, mostly too low, which misses (rev-vdW-DF2 was 26% off, mostly too low, and misses). The 14 free-energy barriers to a layer's decomposition on metals were 51% off, mostly too high, which misses, and is no better than guessing one value for all (rev-vdW-DF2 was 50% off, and misses). The worst was four times too high, in a perfect layer that left its fragments no free site, and 3 more layers gave no value. The 10 chances that a precursor reacts at a collision were 4.2 decades off, too high in 8, which misses, and is no better than guessing one value for all (rev-vdW-DF2 was 4.0 decades off, too high in 8, and misses). About half of those references are our estimates from the dose that saturates a face, whereas the calculation is for its best site. The 12 chances that H₂ or CH₄ reacts at a collision with a metal were 1.6 decades off, too high in 12, which passes (rev-vdW-DF2 was 1.0 decades off, too high in 10, and passes). The 43 full layers' densities were 27% off, which misses. On metals the outcome was right for 42 of 43 molecules that react on heating, and 18 of 27 that leave whole, which misses. Another 5 of its slowest cases hadn't ended. No rate was checked for a precursor of Mo, Ru or Hf, on a native oxide, or for any precursor on a layer.", "definitions": "Energies are electronic ones, in eV, with no zero-point term. A binding energy, a top and a reaction energy count from the surface and the molecule apart, and are negative where they lie lower. A reaction's top is its highest saddle, or what stands in for one, and its products may lie higher still. Its barrier is that top above the whole molecule's bound state, as it's given. No barrier was searched between that state and the gas or a path's start, so the desorption barrier is taken as the binding's size. A reaction's values are those of the site where its path was followed, and its product may lie lower at another. A table of the fastest reaction's rates takes each method's own fastest at each temperature. Where an earlier saddle is given, though, it does lie between the gas and the bound state, and the top is the highest after it. But on a layer each reaction's way in from the gas was followed too, and gives the top where it's the harder step. A layer's loss counts from the intact layer, with any co-reactant apart. It's that of one of the better-held molecules, so a weaker one may go sooner, and the last ones later. A method that has no value for it is given r²SCAN+rVV10's in the fates. Those and the uptakes are a freshly dosed layer's, before any co-reactant. A star marks what is bound to the surface, and ·H a molecule or ligand that has taken up a hydrogen.", "rates": {"about": "Rates are by transition-state theory, from each named method's energies on r²SCAN+rVV10's structures, with a value for each temperature. The spread is the range of the methods' logarithms. rev-vdW-DF2 and optB88-vdW are close kin, so their agreement shows little. Gases are ideal, with their translation, rigid rotation, symmetry number and spin. Calculated vibrations are r²SCAN+rVV10's harmonic ones, of the whole molecule and of the surface's light atoms that it engages. A small imaginary one counts as real, and any under 50 cm⁻¹ is raised to that. Vibrations from the clean face are r²SCAN+rVV10's harmonic ones for the same sort of state without the inhibitor, so they leave out any entropy that crowding takes. Estimated vibrations come from a rule of ours, which turns a gas's rigid motions into soft vibrations and is fitted to calculated ones, so their prefactors are only typical ones. On 919 calculated states, most of them outside that fit, it misses the free energy's thermal part by 12% on average (about 13-fold in a rate at 280 °C), and by far more with bulky ligands, so it's shifted to match a like calculated state where there is one. Every site is taken to cover 0.2 nm², to match the calculated one, to ignore its neighbours and to trap each molecule that strikes it while it's empty. Desorption follows from that by detailed balance. Where an earlier saddle lies between the gas and the bound molecule, desorption has to cross that too. “At once” marks a constant over kT/h, about 10¹³ s⁻¹, where this theory fails and no spread is given. A reaction's rate is how fast an unreacted site is converted for good, if that were its only reaction. A product can fall back until its by-product leaves, or until a further step uses it up, which is assumed to take a second. Only the time that a site spends unreacted is counted, so a rate can exceed that step's. A reaction with no barrier, whose product lies below the bound molecule, is taken straight from the gas, with no wait as that molecule, so its rate is an upper limit. A layer's group that leaves as a molecule counts as lost only once it's in the gas. An H atom that splits off an arriving molecule on a metal is assumed not to return. The rate includes the wait for a molecule, so it can't exceed the collisions, and methods that all reach that limit may still differ on the barrier. Tunnelling, other conformers and a weakly bound molecule's free gliding are left out, so the spread isn't the whole error. These are single steps on an ideal face, and not rates of growth.", "celsius": [250, 400, 550], "pressures_Pa": {"precursor": 10, "inhibitor": 100, "co-reactant": 100}}, "surfaces": {"Mo(110)": {"is": "bare Mo(110)", "work_function_eV": {"r²SCAN+rVV10": 4.74}}, "AlN": {"is": "AlN(0001), with NH₂ on three in four of the top Al atoms and NH₃ on the rest", "note": "The slab is undoped, so the field of the crystal's spontaneous polarisation isn't screened by carriers. Its lowest empty level lies at its back, which narrows its gap and can take an adsorbate's electron.", "slab's_band_edges_from_the_vacuum_eV": {"r²SCAN+rVV10": {"highest_filled": -5.23, "lowest_empty": -2.35}, "HSE06-D3(BJ)": {"highest_filled": -5.87, "lowest_empty": -2.41}}}}, "precursor_on_the_clean_surfaces": {"Mo(110)": {"cell": "1.12 nm², 64 atoms before the gas, 3×3 k-points and 510 eV", "doubts": ["Some of these results are doubtful; see the notes after them."], "whole_molecule": {"held_by": "4 bonds between its Mo and the face's Mo and 8 bonds between its Cl and the face's Mo", "shortest_distances_Å": {"its Mo to the face's Mo": 2.58, "its Cl to the face's Mo": 2.41}, "its_most_stretched_bond": "Mo–Cl, by 16%", "bader_charge_of_the_bound_molecule_e": -1.8, "binding_energy_eV": {"r²SCAN+rVV10": -6.78, "rev-vdW-DF2": -6.31, "optB88-vdW": -6.23, "spread": "0.55 eV (8%)"}, "vibrations": "calculated", "desorption": {"log10_prefactor_per_second_at_400_C": 17.4, "log10_rate_constant_per_second": {"r²SCAN+rVV10": [-46.6, -32.3], "rev-vdW-DF2": [-42.0, -28.8, -20.4], "optB88-vdW": [-41.3, -28.2, -19.9]}}}, "fastest_reaction_by_r²SCAN+rVV10_at_400_C": {"equation": "MoCl₅ → MoCl₄* + Cl*", "doubts": ["Some of these results are doubtful; see the notes after them."], "sort": "scission of its Mo–Cl bond", "bader_charge_of_the_gas's_atoms_at_its_end_e": -2.19, "reaction_energy_eV": {"r²SCAN+rVV10": -7.56, "rev-vdW-DF2": -6.98, "optB88-vdW": -6.85, "spread": "0.71 eV (9%)"}, "vibrations": "calculated", "notes_on_the_results": {"doubts": ["No barrier was found on the path to its product, so its rate is an upper limit."]}}, "notes_on_the_results": {"doubts": ["The search for poses also met a reacted state (MoCl₅ → MoCl₃* + Cl* + Cl*) at about -7.7 eV in r²SCAN+rVV10, below the bound molecule and every product on the surface that is given. No path to it is given, so the molecule may be held more firmly than these values and rates suggest."]}}, "AlN": {"cell": "1.00 nm², 144 atoms before the gas, 1×1 k-points and 510 eV", "doubts": ["Some of these results are doubtful; see the notes after them."], "whole_molecule": {"held_by": "1 bond between its Mo and the face's N and 9 hydrogen bonds between its Cl and the face's H", "shortest_distances_Å": {"its Mo to the face's N": 1.83, "its Cl to the face's H": 1.93}, "its_most_stretched_bond": "Mo–Cl, by 9%", "bader_charge_of_the_bound_molecule_e": -0.87, "binding_energy_eV": {"r²SCAN+rVV10": -1.38, "rev-vdW-DF2": -1.12, "optB88-vdW": -1.27, "HSE06-D3(BJ)": -1.76, "spread": "0.64 eV (46%)"}, "vibrations": "calculated"}, "fastest_reaction_by_r²SCAN+rVV10_at_400_C": {"equation": "N–H* + MoCl₅ → N–MoCl₄* + HCl", "doubts": ["Some of these results are doubtful; see the notes after them."], "sort": "exchange of its Cl with the face's N–H", "lengths_at_its_top_Å": {"N–H, parting": 1.05, "Mo–Cl, parting": 2.37, "Mo–N, forming": 1.94}, "reaction_energy_with_the_by_product_in_the_gas_eV": {"r²SCAN+rVV10": -1.78, "rev-vdW-DF2": -1.54, "optB88-vdW": -1.69, "HSE06-D3(BJ)": -2.24, "spread": "0.70 eV (39%)"}, "desorption_barrier_of_the_by_product_eV": {"r²SCAN+rVV10": 0.43, "rev-vdW-DF2": 0.4, "optB88-vdW": 0.47, "HSE06-D3(BJ)": 0.43, "spread": "0.07 eV (16%)"}, "vibrations": "calculated", "log10_prefactor_per_second_at_400_C": 13.7, "notes_on_the_results": {"doubts": ["Its path starts from a form in which a proton has moved. The one way there that DFT traced has a saddle above the rest of its path, at about -0.19 eV in r²SCAN+rVV10. The bound molecule lies behind that too, so it counts in the rate from the gas, but not in the barrier from there. Another way might be lower."]}}, "other_reactions": [{"equation": "MoCl₅ → MoCl₄(NH)* + Cl*, with what it took from the face in brackets", "doubts": ["Some of these results are doubtful; see the notes after them."], "r²SCAN+rVV10": {"reaction_energy_eV": -2.83}, "notes_on_the_results": {"doubts": ["Its reaction energy is that of a lower form of the product, to which no way was calculated."]}}], "notes_on_the_results": {"doubts": ["2 of the face's protons moved to, or well towards, another atom under the bound molecule. The binding includes that, and no barrier to it was searched for."]}}}, "inhibitor_on_the_clean_surfaces": {"Mo(110)": {"cell": "1.12 nm², 64 atoms before the gas, 3×3 k-points and 510 eV", "whole_molecule": {"held_by": "1 bond between its N and the face's Mo", "shortest_distances_Å": {"its N to the face's Mo": 2.45}, "its_most_stretched_bond": "Si–N, by 5%", "bader_charge_of_the_bound_molecule_e": -0.12, "binding_energy_eV": {"r²SCAN+rVV10": -1.33, "rev-vdW-DF2": -1.1, "optB88-vdW": -1.15, "spread": "0.23 eV (17%)"}, "vibrations": "calculated", "desorption": {"log10_prefactor_per_second_at_400_C": 18.3, "log10_rate_constant_per_second": {"r²SCAN+rVV10": [6.1, 8.9, 10.6], "rev-vdW-DF2": [8.4, 10.6, 12.0], "optB88-vdW": [7.9, 10.3, 11.7], "spread": [2.3, 1.7, 1.4]}}}, "fastest_reaction_by_r²SCAN+rVV10_at_400_C": {"equation": "SiMe₃(NMe₂) → C₅H₁₄NSi* + H*, by C–H scission", "doubts": ["Some of these results are doubtful; see the notes after them."], "sort": "scission of one of its C–H bonds", "lengths_at_its_top_Å": {"C–H, parting": 1.43}, "bader_charge_of_the_gas's_atoms_at_its_end_e": -1.11, "reaction_energy_eV": {"r²SCAN+rVV10": -2.35, "rev-vdW-DF2": -2.03, "optB88-vdW": -1.97, "spread": "0.38 eV (16%)"}, "vibrations": "calculated", "log10_prefactor_per_second_at_400_C": 12.0, "notes_on_the_results": {"doubts": ["By r²SCAN+rVV10 at 400 °C its H could return within a second, so its rate holds only if that H is carried off.", "Its reaction energy is that of a lower form of the product, to which no way was calculated."]}}, "other_reactions": [{"equation": "SiMe₃(NMe₂) → SiC₄H₁₂N* + CH₃*", "doubts": ["Some of these results are doubtful; see the notes after them."], "r²SCAN+rVV10": {"reaction_energy_eV": -2.36}, "notes_on_the_results": {"doubts": ["At 400 °C its product mostly falls back.", "Its reaction energy is that of a lower form of the product, to which no way was calculated."]}}, {"equation": "SiMe₃(NMe₂) → SiMe₃* + NMe₂*", "doubts": ["Some of these results are doubtful; see the notes after them."], "r²SCAN+rVV10": {"reaction_energy_eV": -2.42}, "notes_on_the_results": {"doubts": ["No path was found.", "On its path the molecule comes near its periodic image, so the values include that contact."]}}]}, "AlN": {"cell": "1.00 nm², 144 atoms before the gas, 1×1 k-points and 510 eV", "whole_molecule": {"held_by": "no bond or hydrogen bond, going by distances", "shortest_distances_Å": {"its H to the face's H": 2.11}, "bader_charge_of_the_bound_molecule_e": 0.0, "binding_energy_eV": {"r²SCAN+rVV10": -0.62, "rev-vdW-DF2": -0.55, "optB88-vdW": -0.76, "HSE06-D3(BJ)": -0.64, "ωB97M-V": -0.68, "spread": "0.21 eV (34%)"}, "vibrations": "calculated", "desorption": {"log10_rate_constant_per_second": {"r²SCAN+rVV10": [12.4, "at once", "at once"], "rev-vdW-DF2": ["at once", "at once", "at once"], "optB88-vdW": [11.1, 12.5, "at once"], "HSE06-D3(BJ)": [12.3, "at once", "at once"], "ωB97M-V": [11.9, 13.1, "at once"]}}}, "fastest_reaction_by_r²SCAN+rVV10_at_400_C": {"equation": "N–H* + SiMe₃(NMe₂) → N–SiMe₃* + HNMe₂", "doubts": ["Some of these results are doubtful; see the notes after them."], "sort": "exchange of its NMe₂ with the face's N–H", "lengths_at_its_top_Å": {"N–H, parting": 2.61, "H–N, forming": 1.03, "Si–N, forming": 2.18}, "reaction_energy_with_the_by_product_in_the_gas_eV": {"r²SCAN+rVV10": 0.66, "rev-vdW-DF2": 0.71, "optB88-vdW": 0.61, "HSE06-D3(BJ)": 0.6, "ωB97M-V": 0.6, "spread": "0.11 eV (17%)"}, "the_same_with_the_product_settled_to_a_lower_form_which_the_rates_do_not_use_eV": {"r²SCAN+rVV10": 0.41, "rev-vdW-DF2": 0.48, "optB88-vdW": 0.39, "HSE06-D3(BJ)": 0.33, "ωB97M-V": 0.36, "spread": "0.15 eV (37%)"}, "desorption_barrier_of_the_by_product_eV": {"r²SCAN+rVV10": 0.46, "rev-vdW-DF2": 0.42, "optB88-vdW": 0.56, "HSE06-D3(BJ)": 0.45, "ωB97M-V": 0.48, "spread": "0.14 eV (30%)"}, "vibrations": "calculated", "log10_prefactor_per_second_at_400_C": 9.9, "notes_on_the_results": {"doubts": ["Another proposed path, which might be lower, came to nothing in DFT."]}}}}, "inhibitor_layers": {"Mo(110)": {"form": "a layer of SiC₅H₁₄N from SiMe₃(NMe₂), held by C–Mo and N–Mo bonds (SiMe₃(NMe₂) → SiC₅H₁₄N* + ½ H₂)", "molecules_in_the_cell": 3, "molecules_per_nm2": 2.0, "height_Å": 5.5, "bonds_to_the_face": {"C–Mo": {"for_each_molecule": 2.3, "mean_Å": 2.36}, "N–Mo": {"for_each_molecule": 1.0, "mean_Å": 2.44}}, "share_of_the_face_hidden_from_above": 0.82, "widest_opening_from_above_Å": 1.9, "widest_opening_with_one_missing_Å": 7.2, "energy_of_adding_the_first_eV": {"r²SCAN+rVV10": -1.64, "rev-vdW-DF2": -1.46, "optB88-vdW": -1.42, "spread": "0.22 eV (13%)"}, "loss_by_heat": {"equation": "C₅H₁₄NSi* → CH₂* + C₄H₁₂NSi*", "doubts": ["Only the scission of one of each molecule's Si–C bonds was searched. Its other bonds may part far sooner.", "Some of these results are doubtful; see the notes after them."], "reaction_energy_eV": {"r²SCAN+rVV10": -0.34, "rev-vdW-DF2": -0.27, "optB88-vdW": -0.13, "spread": "0.21 eV (62%)"}, "vibrations": "calculated and estimated", "log10_rate_of_crossing_its_top_per_molecule_per_second": {"r²SCAN+rVV10": [10.1, 10.6, 11.0], "rev-vdW-DF2": [10.3, 10.8, 11.1], "optB88-vdW": [9.4, 10.1, 10.5], "spread": [0.9, 0.7, 0.6]}, "notes_on_the_results": {"doubts": ["By r²SCAN+rVV10 at 400 °C its product mostly falls back, so its rate of crossing is an upper limit on its decomposing by this path.", "In C₅H₁₄NSi* → CH₂* + C₄H₁₂NSi* nothing was followed to the gas. Its products lie where the path ended, which may be far above their lowest places. So the molecule may decompose nearly as fast as it crosses that top."]}}, "loss_by_H₂": {"equation": "C₅H₁₄NSi* + H₂ → SiMe₃(NMe₂) + H*", "doubts": ["Some of these results are doubtful; see the notes after them."], "reaction_energy_with_the_by_product_in_the_gas_eV": {"r²SCAN+rVV10": 0.46, "rev-vdW-DF2": 0.46, "optB88-vdW": 0.58, "spread": "0.12 eV (26%)"}, "vibrations": "calculated", "notes_on_the_results": {"doubts": ["Its path passes through a minimum at -1.47 eV in r²SCAN+rVV10, and its rate includes the wait there, with another state's vibrations standing in for that minimum's.", "This is of H₂'s binding. The bound molecule has a bond far longer than in the gas (H–H, by 25%), so it's only loosely called whole.", "The layer is crowded, in that its weakest molecule gains 0.4 eV less than a lone one in r²SCAN+rVV10. Any one molecule's loss can relieve that, so a fast loss may only thin the layer."]}}}, "AlN": {"no_layer": "No layer was built, since by r²SCAN+rVV10 the whole molecule leaves within a second even at 100 °C, and no reaction that was found would leave a lasting product within an hour at 1 kPa and up to 400 °C."}}, "precursor_on_a_layer_with_one_molecule_missing": {"Mo(110)": {"note": "These take the layer as given, though r²SCAN+rVV10 doesn't show it to stay at 250 or 400 or 550 °C.", "cell": "1.54 nm², with 130 atoms in the slab and its layer, 2×2 k-points and a cutoff of 510 eV", "not_searched": ["No further reaction was searched, since in the learned potential the precursor reacts freely with the face itself."], "whole_molecule": {"held_by": "bonding of its Mo to the face's Mo and bonding of its Cl to the face's Mo", "shortest_distances_Å": {"its Cl to the face's Mo": 2.45, "its Mo to the face's Mo": 2.63}, "height_of_its_Mo_above_the_undisturbed_layer's_highest_heavy_atom_Å": -2.5, "bader_charge_of_the_bound_molecule_e": -1.97, "binding_energy_eV": {"r²SCAN+rVV10": -7.35, "rev-vdW-DF2": -6.75, "optB88-vdW": -6.74, "spread": "0.61 eV (8%)"}, "vibrations": "estimated", "desorption": {"log10_prefactor_per_second_at_400_C": 18.1, "log10_rate_constant_per_second": {"r²SCAN+rVV10": [-51.4, -35.9, -26.1], "rev-vdW-DF2": [-45.7, -31.4, -22.4], "optB88-vdW": [-45.6, -31.4, -22.4], "spread": [5.8, 4.5, 3.7]}}}, "fastest_reaction_by_r²SCAN+rVV10_at_400_C": {"equation": "MoCl₅ → MoCl₄* + Cl*", "doubts": ["Some of these results are doubtful; see the notes after them."], "sort": "scission of its Mo–Cl bond", "reaction_energy_eV": {"r²SCAN+rVV10": -7.4, "rev-vdW-DF2": -6.86, "optB88-vdW": -6.82, "spread": "0.58 eV (8%)"}, "vibrations": "from the clean face and estimated", "notes_on_the_results": {"doubts": ["No barrier was found on the path to its product, so its rate is an upper limit.", "That nothing hinders its way from the gas is the learned potential's finding alone."]}}, "other_reactions": [{"equation": "MoCl₅ → its products* (Mo–Cl parted)", "doubts": ["Some of these results are doubtful; see the notes after them."], "r²SCAN+rVV10": {"reaction_energy_eV": -7.59}, "notes_on_the_results": {"doubts": ["No barrier was found.", "That nothing hinders its way from the gas is the learned potential's finding alone."]}}]}}, "comparison": {"about": "These are calculated steps on ideal slabs, and no forecast of whether or where a film grows, even where the methods agree. A rule that we built on such steps called 22 of 50 published cases of selective deposition rightly (44%), where always saying “no selectivity” gets 25. What follows comes from the same states as the rates above. The precursor's uptake is how often an empty site gains it for at least a second. Where the bound molecule stays that long, every collision is assumed to count, less any that a calculated saddle before that state turns back. Otherwise it's the collisions times the chance of its likeliest reaction that leaves its central atom there. It has a range where a product can fall back or carry that atom off, or where the whole molecule, if it ignored its neighbours, would fill most sites but leaves within a second, as the further step that uses that state up takes a second or no time. Where r²SCAN+rVV10 has a by-product leave within that second, its calculated exit is the further step, and gives no range. By our own criterion the inhibitor stays where a lone molecule takes the layer's form within 100 s at 100 Pa, and then can't return to the gas within a second. A form that loses an H to a metal, or an acidic one to a bare metallic nitride's N or a metal's adsorbed O (whose hop to the metal is assumed), stays instead unless it's over 0.2 eV uphill in free energy, with that H adsorbed or gone as H₂ at 0.1 Pa, and always where we lack the H's energy. The layer is then taken to be complete, unless heat removes one of its molecules, or takes one over the top of a scission on a metal (other than a β hydrogen's), within a second, which may only thin it, and the precursor then has no rate. Nor has it where a form that wouldn't last crosses such a top, or loses one of two fragments other than H, sooner than it returns to the gas. Otherwise, where no form stays the surface is taken to be clean, though a few molecules may still break there, and where only another form does, whose layer wasn't calculated, the precursor has no rate. A layer is full by our own cut-off on what a further molecule gains, and a missing molecule's site is as it was before the inhibitor came. Further bonds, cross-links and reactions of a molecule's leftover ligands are left out, and only a few sorts of loss were searched. A form that has given off a by-product is assumed not to return, though on a hydroxylated oxide it might, by taking a neighbouring OH's proton.", "the_inhibitor's_fate": {"Mo(110)": {"note": "These leave out a possible way of decomposing, which wasn't searched.", "r²SCAN+rVV10": ["thins or decomposes", "thins or decomposes", "thins or decomposes"], "rev-vdW-DF2": ["thins or decomposes", "thins or decomposes", "thins or decomposes"], "optB88-vdW": ["thins or decomposes", "thins or decomposes", "thins or decomposes"]}, "AlN": {"r²SCAN+rVV10": ["reacts too slowly to stay", "reacts too slowly to stay", "reacts too slowly to stay"], "rev-vdW-DF2": ["reacts too slowly to stay", "reacts too slowly to stay", "reacts too slowly to stay"], "optB88-vdW": ["reacts too slowly to stay", "reacts too slowly to stay", "reacts too slowly to stay"], "HSE06-D3(BJ)": ["reacts too slowly to stay", "reacts too slowly to stay", "reacts too slowly to stay"], "ωB97M-V": ["reacts too slowly to stay", "reacts too slowly to stay", "reacts too slowly to stay"]}}, "log10_of_the_precursor's_uptake_on_Mo(110)_over_that_on_AlN": {"without the inhibitor": {"r²SCAN+rVV10": [3.8], "rev-vdW-DF2": [4.6, 4.7, 4.7], "optB88-vdW": [2.9, 3.4]}}, "at_400_C": {"without the inhibitor": "By r²SCAN+rVV10, on Mo(110) the precursor binds by 6.8 eV and stays, and is assumed to be taken up at every collision, which is an upper limit, as any barrier on its way in is left out. On AlN the precursor is taken up by reacting (N–H* + MoCl₅ → N–MoCl₄* + HCl), at about 10^1 s⁻¹. On AlN that reaction may have an easier way than the one that is given, so the rate may be too low. Its calculated uptake is at least tenfold faster on Mo(110) by all 3 methods. It's over 1 s⁻¹ on both by r²SCAN+rVV10 and optB88-vdW."}}, "run_times": {"about": "Measured hours of all the calculations that this pair draws on, most of which other records share. A card is a GPU.", "programs": ["dft", "dft", "PET-MAD-S 1.6.0", "simple-dftd3 1.7"], "r²SCAN+rVV10": {"core_hours": 1531.56}, "rev-vdW-DF2": {"core_hours": 122.24}, "optB88-vdW": {"core_hours": 113.45}, "HSE06-D3(BJ)": {"core_hours": 2.76, "card_hours": 0.1}, "ωB97M-V": {"core_hours": 2.76, "card_hours": 0.05}, "searches, and other runs": {"core_hours": 380.82, "card_hours": 0.17}}}